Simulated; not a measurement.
{"formula": "Ni3Ir13", "space_group": "Amm2", "property": "orbital make-up of the electronic states", "method": {"name": "r²SCAN, with Löwdin's projections of the states", "program": "our DFT code", "known_error": "In our tests on 61 crystals, our DFT code and VASP agreed within 0.05 eV on a centre and 1 point on a share nine times in ten, but another choice of orbitals often changes a share by 10 to 60% of itself, and typically moves a centre by 0.1 eV, or by 0.3 for an early metal's d and 0.7 for a metal's p."}, "notes": ["Our DFT code projects the states on free atoms' orbitals, made orthogonal by Löwdin's method, and our own script averages over energy, so counts and shares are approximate.", "A shell's centre is the mean energy of the middle 80% of its filled states, over all its element's atoms, and its marks are the means around their 10% and 90% points. Its count includes its share of the bonds, so a formally empty shell has one too.", "Energies are from the Fermi level, and states are counted down to −12 eV. A shell may have gaps between its marks, so its centre is a mean and needn't be a level. Weight in a distant band can pull a mark far out, and the centre too.", "Densities of states are of both spins, and are converged to about 5%, except beside narrow peaks and in dips. Those at the Fermi level are averaged over about 0.1 eV, so beside a steep edge they take in its tail.", "The rest of the states lies in shells that aren't named, such as most elements' outer s, or in no orbital, as between the atoms. Most metals' empty p shells aren't projected on, so their neighbours' counts and shares take in part of that weight.", "These states are calculated without spin–orbit coupling, which would split Ir 5d.", "The remaining notes are on the crystal's structure and ground state.", "r²SCAN can give a metal moments that are too large, or that the real one lacks, and can choose the wrong order."], "structure": {"cell": {"a": 5.424, "b": 8.639, "c": 9.353}, "sites": [["Ni", "2a", 0, 0, 0], ["Ni", "4c", 0.2495, 0, 0.2487], ["Ir", "2a", 0, 0, 0.4986], ["Ir", "2b", 0.5, 0, 0.4992], ["Ir", "2b", 0.5, 0, 0.9976], ["Ir", "4c", 0.2501, 0, 0.7494], ["Ir", "4d", 0, 0.247, 0.3311], ["Ir", "4e", 0.5, 0.2463, 0.3314], ["Ir", "8f", 0.2479, 0.2461, 0.0828]], "relaxed_in": "r²SCAN", "starting_structure": "a calculated one from the Alexandria database"}, "values": {"filled_shells": {"Ni 3d": {"electrons_per_atom": 8.7, "centre_eV": -2.12, "lower_mark_eV": -4.3, "upper_mark_eV": -0.5}, "Ir 5d": {"electrons_per_atom": 7.8, "centre_eV": -4.09, "lower_mark_eV": -7.0, "upper_mark_eV": -1.0}}, "states_at_the_fermi_level_per_eV_per_atom": 1.09, "mean_states_per_eV_per_atom_in_ranges_from_the_fermi_level": {"−1.5 to 0 eV": 1.04, "−0.3 to 0 eV": 1.06, "0 to 0.3 eV": 1.3, "0 to 1.5 eV": 1.02}, "shares_at_the_fermi_level_percent": {"Ir 5d": 73, "Ni 3d": 22, "the rest": 5}, "states_at_the_fermi_level_per_eV_per_atom_of_its_element": {"Ni 3d": 1.29, "Ir 5d": 0.98}}, "ground_state": {"method": "r²SCAN", "program": "our DFT code", "energy_above_hull_meV_per_atom": 80, "magnetic_order": "antiferromagnetic"}, "notes_on_the_results": {"notes": ["Within 1.5 eV of the Fermi level the density of states, per eV and atom and averaged over about 0.1 eV, is highest (1.51) at +0.35 eV. Within 1.5 eV of the Fermi level it is lowest (0.31) at the upper end of that range."]}, "run_times": {"this_property": ["Our DFT code, r²SCAN single point with density of states (32 atoms, 126 k-points, 792-point k-mesh for the density of states, spin-polarised): 30 min on 16 vCPUs (AMD EPYC)."]}}